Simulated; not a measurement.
{"material": "amorphous SiO₂/largely crystalline HfO₂ with an oxide layer of 75% Ta and 25% Sr", "family": "dipole layers between amorphous silica and largely crystalline hafnia", "design": {"dopant": "Ta", "codopant": "Sr", "share": 25}, "added_cations_1e14_per_cm2": {"Sr": 1.81, "Ta": 5.44}, "method": "Learned potentials made this structure. NEP89 quenched the two films, and PET-MAD relaxed them, and then, with every mass set to 25 u, melted the middle of the stack at 5000 K, held it at 3200 K for 4.5 ps, cooled it to 1400 K in 9 ps and then to 100 K, and relaxed it. r²SCAN at 500 eV (PAW, Γ point, dipole correction) then relaxed it for up to 12 steps, towards 0.12 eV/Å. Atoms tagged 0 stayed where the potentials put them, and those tagged 2 moved as one body. The undoped stacks' and crystalline oxides' values were calculated beforehand in the DFT code, with the same PAW files. A threshold shift is the vacuum step of a blank, which is the same stack with a layer of HfO₂, less this stack's.", "check_against_measurements": "This method missed its check: for six elements, differences between mean shifts were 0.32 V off, where 0.25 was allowed and predicting no change gives 0.44. That supports a large change's direction, and not its size. The other quantities are unchecked. Measured with Sr alone, in other stacks: the most negative of five caps of unknown dose (Kirsch et al., Applied Physics Letters, 2008), whose shifts were 0.25 to 0.6 V in size (Sivasubramani et al., VLSI Symposium 2007).", "limits": "There is no silicon channel, gate metal or fixed charge, and the layer was put at the interface by hand. The potentials have no explicit long-range electrostatics. PET-MAD's energies favour large dipoles more than r²SCAN's do, so it probably exaggerates differences between layers. The slab's free faces can set its gap. The melt's height is fixed by an assumed volume for each oxide, which the added thickness mostly repeats.", "note": "This is one small glass. Its step scatters from glass to glass by 0.6 to 1.2 V, depending on the layer, so only the mean of many is a prediction. A state's shares are as the DFT code divides it among the atoms, and another division would give other shares.", "zero_of_the_shifts": "The blank only adds HfO₂ to HfO₂, which should shift nothing, yet its vacuum step lies 0.26 ± 0.05 V from that of the stack with no layer, for an unknown cause. So the zero of these shifts is unsure by about that much, and those from the blank were mostly more negative than the measured ones.", "threshold_shift_of_all_cells_V": {"mean": -0.465, "standard_error": 0.065, "cells": 127, "mean_from_the_stack_with_no_layer": -0.205}, "r2SCAN": {"vacuum_step_hafnia_less_silica_eV": -0.498, "slab_gap_eV": 3.324, "highest_filled_state_shares": {"Si": 0.0, "O": 0.95, "Hf": 0.05, "Ta": 0.0, "Sr": 0.0}, "lowest_empty_state_shares": {"Si": 0.03, "O": 0.35, "Hf": 0.03, "Ta": 0.6, "Sr": 0.0}, "threshold_shift_V": -0.749, "largest_force_left_eV_per_angstrom": 0.097, "dopants": {"Sr": {"effective_coordination_number": 6.42, "oxygen_bond_angstrom": 2.599, "share_of_its_oxygens_on_Si": 0.57, "share_of_its_oxygens_on_Hf": 0.36}, "Ta": {"effective_coordination_number": 4.89, "oxygen_bond_angstrom": 1.927, "share_of_its_oxygens_on_Si": 0.52, "share_of_its_oxygens_on_Hf": 0.37}}, "Si_O_Si_bridges": 39, "oxygens_on_one_Si": 19, "O_O_bonds": 0}, "structure_from_the_learned_potentials": {"cell_angstrom": [10.5, 10.5, 30.0], "elements": "Si O O O O O O Si O Si O O Si O Si Si O O O O O O O Si O Si Si Si O Si O O Si O Si O O O Si Si O O O O O O Si Si O O O O O O Si Si O O O O O Si Si O O O O Si O Si O Si Hf O O Hf O O Hf Hf Hf O O Hf O O Hf O O O O O O Hf Hf O O Hf O O O O O O O O Hf O O Hf O O Hf Hf O O Hf O O O O O O Hf O Hf O O O Hf O O O Hf Hf Hf Hf O O O O O Hf Hf O Ta Ta O O O Ta O O O O O O O Ta O Ta Sr O O O Sr O Ta O", "tags": "1110101010101110100110010101011000111110100101100001110011010011010000012111122211122211212122121112111211122212212212112221211112122121212122221111111111111111111111111", "positions_angstrom": [[4.094, 3.096, 13.083], [8.962, 3.611, 13.295], [8.672, 6.356, 13.898], [4.388, 4.452, 6.328], [0.09, 7.717, 15.268], [7.135, 4.186, 6.261], [0.708, 3.719, 12.073], [8.097, 5.47, 6.636], [2.953, 2.123, 12.476], [2.338, 1.19, 6.072], [6.373, 1.468, 10.066], [5.652, 2.505, 7.705], [5.45, 6.27, 9.338], [7.265, 6.51, 10.013], [10.223, 6.767, 14.018], [0.326, 8.301, 8.697], [7.154, 0.422, 12.273], [5.387, 7.601, 8.305], [7.51, 8.94, 7.239], [5.508, 2.613, 12.317], [5.265, 6.125, 11.055], [2.685, 3.723, 8.04], [7.8, 0.941, 7.829], [0.548, 4.303, 10.551], [9.202, 10.196, 5.683], [3.099, 0.948, 11.368], [0.176, 9.542, 6.015], [2.489, 6.827, 10.082], [9.549, 5.746, 5.935], [0.03, 3.888, 13.535], [0.317, 7.671, 12.748], [5.148, 8.707, 6.044], [6.307, 1.23, 8.477], [0.181, 9.492, 7.629], [7.074, 8.906, 15.828], [5.576, 5.471, 16.21], [9.492, 7.752, 9.524], [3.714, 6.258, 9.223], [8.756, 6.243, 9.491], [5.132, 10.328, 6.3], [4.037, 2.975, 14.692], [1.743, 5.409, 6.1], [5.978, 4.854, 8.542], [1.507, 5.553, 10.288], [0.517, 6.892, 7.907], [3.181, 1.634, 9.904], [5.016, 4.798, 17.543], [0.481, 6.482, 6.333], [0.49, 7.967, 5.547], [2.345, 2.781, 5.614], [3.814, 0.568, 5.754], [4.559, 0.258, 11.577], [9.657, 10.213, 12.947], [0.549, 5.368, 14.066], [2.765, 4.144, 6.47], [6.256, 7.944, 6.975], [9.538, 5.069, 10.467], [2.98, 7.281, 11.574], [8.501, 5.274, 8.212], [1.87, 10.401, 11.567], [6.557, 0.323, 5.637], [7.849, 10.387, 6.568], [5.91, 1.162, 11.587], [7.509, 9.203, 14.254], [1.267, 0.123, 5.442], [0.934, 2.993, 9.622], [5.297, 0.058, 7.926], [2.272, 2.344, 8.785], [1.971, 1.234, 7.656], [5.749, 4.013, 7.151], [7.004, 6.656, 6.356], [8.116, 10.48, 13.499], [9.942, 2.188, 24.122], [4.196, 9.369, 19.244], [10.4, 10.212, 16.949], [0.648, 5.626, 20.362], [1.92, 0.168, 20.78], [3.544, 3.937, 24.549], [2.102, 7.435, 23.027], [4.693, 5.685, 24.115], [3.072, 3.595, 19.472], [10.088, 7.432, 17.911], [4.683, 6.043, 18.554], [9.94, 5.687, 24.131], [5.942, 5.686, 22.53], [5.984, 0.435, 24.496], [2.836, 0.467, 18.962], [1.797, 4.031, 20.933], [8.793, 7.438, 24.558], [1.66, 8.221, 9.63], [8.796, 0.444, 24.557], [2.097, 5.607, 18.91], [8.794, 3.936, 24.552], [4.691, 9.183, 24.121], [0.565, 9.134, 20.491], [0.692, 9.18, 22.546], [7.71, 1.985, 19.112], [8.196, 3.913, 18.42], [9.526, 9.886, 19.504], [0.735, 3.939, 24.495], [7.164, 7.464, 20.896], [3.78, 4.669, 12.866], [9.962, 4.531, 19.137], [3.22, 9.184, 22.733], [4.652, 7.312, 20.625], [9.903, 7.33, 20.548], [3.251, 7.472, 19.198], [8.472, 2.188, 22.733], [0.736, 0.437, 24.495], [7.358, 7.437, 23.024], [5.495, 8.716, 16.046], [3.544, 7.435, 24.548], [9.943, 9.187, 24.132], [5.958, 5.66, 20.341], [8.471, 9.189, 22.746], [3.216, 5.686, 22.732], [8.689, 0.507, 18.025], [0.699, 2.186, 22.54], [4.664, 4.071, 20.612], [6.599, 0.438, 20.925], [0.69, 5.69, 22.544], [3.223, 2.184, 22.739], [5.985, 3.942, 24.496], [6.075, 2.34, 20.39], [3.545, 0.433, 24.552], [5.856, 9.106, 20.414], [3.628, 0.542, 16.931], [4.256, 1.759, 19.609], [1.856, 2.202, 18.617], [7.358, 0.438, 23.029], [1.932, 7.439, 20.796], [8.47, 5.688, 22.742], [5.984, 7.432, 24.491], [8.444, 7.632, 19.176], [7.355, 3.939, 23.024], [3.733, 9.148, 15.37], [4.691, 2.186, 24.128], [7.131, 9.097, 18.89], [5.945, 2.192, 22.545], [7.255, 4.004, 20.837], [0.734, 7.438, 24.505], [5.945, 9.182, 22.538], [2.106, 3.935, 23.023], [2.108, 0.434, 23.025], [2.582, 8.118, 16.692], [4.327, 6.47, 12.682], [4.765, 1.669, 15.855], [8.362, 4.671, 16.392], [6.045, 6.392, 13.647], [9.113, 2.396, 17.072], [7.125, 5.866, 15.168], [0.074, 3.003, 14.911], [1.82, 9.783, 14.376], [3.726, 3.817, 17.4], [6.966, 4.053, 14.427], [4.798, 0.362, 14.594], [8.283, 1.231, 14.472], [6.496, 2.208, 16.165], [0.66, 8.54, 16.922], [3.778, 7.763, 13.964], [8.366, 2.953, 15.2], [0.893, 3.839, 17.033], [7.54, 5.896, 18.902], [7.647, 10.16, 16.637], [6.088, 3.914, 18.409], [7.339, 4.85, 11.958], [1.658, 9.059, 18.731], [0.868, 9.466, 12.887], [7.683, 7.442, 16.207]]}, "structure_after_r2SCAN": {"cell_angstrom": [10.5, 10.5, 30.0], "elements": "Si O O O O O O Si O Si O O Si O Si Si O O O O O O O Si O Si Si Si O Si O O Si O Si O O O Si Si O O O O O O Si Si O O O O O O Si Si O O O O O Si Si O O O O Si O Si O Si Hf O O Hf O O Hf Hf Hf O O Hf O O Hf O O O O O O Hf Hf O O Hf O O O O O O O O Hf O O Hf O O Hf Hf O O Hf O O O O O O Hf O Hf O O O Hf O O O Hf Hf Hf Hf O O O O O Hf Hf O Ta Ta O O O Ta O O O O O O O Ta O Ta Sr O O O Sr O Ta O", "tags": "1110101010101110100110010101011000111110100101100001110011010011010000012111122211122211212122121112111211122212212212112221211112122121212122221111111111111111111111111", "positions_angstrom": [[4.08, 3.083, 13.044], [8.992, 3.613, 13.26], [8.68, 6.35, 13.823], [4.388, 4.452, 6.328], [0.053, 7.827, 15.139], [7.135, 4.186, 6.261], [0.748, 3.783, 12.072], [8.097, 5.47, 6.636], [2.942, 2.103, 12.44], [2.338, 1.19, 6.072], [6.363, 1.479, 10.057], [5.652, 2.505, 7.705], [5.454, 6.271, 9.328], [7.268, 6.525, 9.988], [10.227, 6.774, 13.956], [0.326, 8.301, 8.697], [7.156, 0.382, 12.217], [5.387, 7.601, 8.305], [7.51, 8.94, 7.239], [5.497, 2.582, 12.302], [5.271, 6.121, 11.026], [2.685, 3.723, 8.04], [7.8, 0.941, 7.829], [0.562, 4.322, 10.542], [9.202, 10.196, 5.683], [3.096, 0.921, 11.34], [0.176, 9.542, 6.015], [2.503, 6.835, 10.064], [9.549, 5.746, 5.935], [0.052, 3.898, 13.531], [0.35, 7.599, 12.651], [5.148, 8.707, 6.044], [6.307, 1.23, 8.477], [0.181, 9.492, 7.629], [7.099, 8.892, 15.76], [5.574, 5.469, 16.127], [9.494, 7.76, 9.519], [3.714, 6.256, 9.194], [8.762, 6.248, 9.49], [5.132, 10.328, 6.3], [4.02, 2.989, 14.65], [1.743, 5.409, 6.1], [5.978, 4.854, 8.542], [1.507, 5.573, 10.248], [0.517, 6.892, 7.907], [3.194, 1.63, 9.885], [5.034, 4.755, 17.446], [0.481, 6.482, 6.333], [0.49, 7.967, 5.547], [2.345, 2.781, 5.614], [3.814, 0.568, 5.754], [4.554, 0.225, 11.547], [9.665, 10.136, 12.873], [0.543, 5.37, 14.122], [2.765, 4.144, 6.47], [6.256, 7.944, 6.975], [9.547, 5.076, 10.453], [2.997, 7.296, 11.547], [8.501, 5.274, 8.212], [1.868, 10.372, 11.516], [6.557, 0.323, 5.637], [7.849, 10.387, 6.568], [5.901, 1.134, 11.573], [7.508, 9.164, 14.177], [1.267, 0.123, 5.442], [0.942, 2.995, 9.627], [5.297, 0.058, 7.926], [2.272, 2.344, 8.785], [1.971, 1.234, 7.656], [5.749, 4.013, 7.151], [7.004, 6.656, 6.356], [8.135, 10.435, 13.428], [9.954, 2.153, 24.028], [4.23, 9.334, 19.153], [10.461, 10.265, 16.911], [0.684, 5.597, 20.273], [1.95, 0.13, 20.699], [3.556, 3.902, 24.454], [2.114, 7.4, 22.933], [4.705, 5.65, 24.021], [3.109, 3.567, 19.385], [10.097, 7.469, 17.778], [4.676, 5.97, 18.48], [9.952, 5.652, 24.036], [5.954, 5.651, 22.436], [5.996, 0.4, 24.402], [2.852, 0.432, 18.896], [1.833, 4.006, 20.829], [8.805, 7.403, 24.463], [1.675, 8.226, 9.601], [8.808, 0.409, 24.463], [2.104, 5.57, 18.798], [8.806, 3.901, 24.458], [4.703, 9.148, 24.026], [0.587, 9.1, 20.409], [0.704, 9.146, 22.451], [7.724, 1.946, 19.049], [8.21, 3.877, 18.388], [9.572, 9.912, 19.464], [0.747, 3.904, 24.401], [7.184, 7.436, 20.787], [3.785, 4.656, 12.793], [9.984, 4.514, 19.052], [3.232, 9.149, 22.639], [4.673, 7.282, 20.529], [9.931, 7.299, 20.411], [3.278, 7.441, 19.119], [8.483, 2.154, 22.639], [0.748, 0.402, 24.401], [7.369, 7.402, 22.929], [5.519, 8.751, 15.998], [3.556, 7.4, 24.453], [9.955, 9.152, 24.038], [5.97, 5.629, 20.263], [8.482, 9.154, 22.652], [3.228, 5.651, 22.638], [8.698, 0.467, 17.988], [0.711, 2.151, 22.445], [4.695, 4.028, 20.53], [6.609, 0.399, 20.832], [0.702, 5.655, 22.449], [3.235, 2.149, 22.644], [5.997, 3.907, 24.401], [6.086, 2.292, 20.311], [3.557, 0.398, 24.457], [5.89, 9.079, 20.316], [3.628, 0.507, 16.855], [4.278, 1.72, 19.521], [1.884, 2.176, 18.549], [7.37, 0.404, 22.935], [1.959, 7.4, 20.705], [8.481, 5.654, 22.648], [5.996, 7.397, 24.397], [8.46, 7.585, 19.066], [7.367, 3.904, 22.929], [3.763, 9.191, 15.31], [4.703, 2.151, 24.034], [7.202, 9.11, 18.805], [5.957, 2.157, 22.451], [7.282, 3.972, 20.717], [0.746, 7.403, 24.411], [5.957, 9.147, 22.444], [2.118, 3.9, 22.928], [2.12, 0.4, 22.93], [2.597, 8.133, 16.578], [4.348, 6.464, 12.657], [4.756, 1.696, 15.821], [8.367, 4.661, 16.318], [6.064, 6.347, 13.59], [9.11, 2.39, 17.01], [7.16, 5.83, 15.126], [0.102, 2.957, 14.861], [1.839, 9.775, 14.319], [3.768, 3.744, 17.284], [6.983, 4.028, 14.366], [4.784, 0.413, 14.525], [8.32, 1.202, 14.377], [6.519, 2.168, 16.07], [0.69, 8.587, 16.823], [3.838, 7.794, 13.909], [8.378, 2.904, 15.146], [0.915, 3.805, 16.966], [7.538, 5.865, 18.81], [7.729, 10.132, 16.539], [6.112, 3.864, 18.288], [7.342, 4.823, 11.939], [1.683, 9.025, 18.649], [0.889, 9.406, 12.838], [7.683, 7.423, 16.157]]}, "run_times": ["melt and quench of 2 cells with the learned potential PET-MAD, 64 runs (169 atoms): 2,132 to 3,980 s each on 4 vCPUs (AMD EPYC, Intel Xeon).", "r²SCAN relaxation, 128 runs (169 atoms): 130 to 752 s each on 16 vCPUs (AMD EPYC, Intel Xeon).", "HSE06 single point, 4 runs (169 atoms): 419 to 652 s each on 16 vCPUs (AMD EPYC)."]}